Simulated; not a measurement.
{"formula": "TiSe", "space_group": "Pnma", "property": "Bader charges", "method": {"name": "r²SCAN, with Bader's analysis of the density", "program": "our DFT code", "known_error": "In our tests on over 100 crystals, our DFT code's and VASP's mean charges of an element differed by 0.01 e in the median, and by about 0.3 e at most, in perchlorates, where our DFT code's match a calculation with all the electrons."}, "notes": ["A Bader charge is not an oxidation state: in a salt it's usually smaller, and in an alloy it also counts how the atoms share the space.", "Our own script averages the atoms' charges, and gives any maximum of the density on a bond between two like atoms of a non-metal or metalloid to those atoms.", "Electrons between the atoms, as in an electride, count as an atom's unless the density has a maximum there.", "The remaining notes are on the crystal's structure and ground state.", "A real form can lie above another if it is made at high pressure or temperature. DFT can also misrank two forms, as r²SCAN puts rutile above anatase, and hcp Co above bcc."], "caution": "The crystal's structure or ground state is in some doubt; see the notes after the results.", "values": {"mean_charges_e": {"Ti": 1.29, "Se": -1.29}, "mean_basin_volumes_Å3": {"Ti": 11.2, "Se": 23.9}}, "structure": {"cell": {"a": 6.44, "b": 3.496, "c": 6.241}, "sites": [["Ti", "4c", 0.0058, 0.25, 0.192], ["Se", "4c", 0.2164, 0.25, 0.5834]], "relaxed_in": "r²SCAN", "starting_structure": "a measured one from the Crystallography Open Database"}, "ground_state": {"method": "r²SCAN", "program": "our DFT code", "energy_above_hull_meV_per_atom": 13, "magnetic_order": "antiferromagnetic"}, "notes_on_the_results": {"notes": ["The remaining notes are on the crystal's structure and ground state.", "The crystal lies 13 meV per atom above another structure of this formula, one built by analogy with a form of TiS, in space group P-6m2.", "DFT often gives a metal weak moments that the real one lacks, so this one's may not be real."]}, "run_times": {"this_property": ["Our DFT code, r²SCAN single point with Bader charges (8 atoms, 648 k-points, spin-polarised): 58 s on 16 vCPUs (AMD EPYC)."]}}